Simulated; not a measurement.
{"formula": "V4Ni5Rh4", "space_group": "I4/m", "property": "plasma frequency and Fermi velocity", "method": {"name": "r²SCAN", "program": "The DFT code and BoltzTraP2 26.3.1", "known_error": "In our tests on 28 metals, its plasma frequencies missed the measured ones by 13% in the median and were mostly too high, most of all in the magnets Fe and FeSn, at 1.7 and 2.6 times the measured."}, "notes": ["BoltzTraP2 interpolated the bands from 1311 irreducible k-points. The sums over the Fermi surface are at 300 K, without spin–orbit coupling. The plasma frequency is Drude's, unscreened. All electrons are taken to have one mean free path λ, which isn't calculated. Correlations that make electrons heavier are left out."], "values": {"plasma_frequency_eV": 2.26, "rms_fermi_velocity_1e5_m_per_s": 1.54, "resistivity_times_mean_free_path_1e-16_ohm_m2": 16.6, "lowest_plasma_frequency_eV": 2.08, "highest_plasma_frequency_eV": 2.59, "resistivity_times_mean_free_path_along_best_axis_1e-16_ohm_m2": 12.2, "resistivity_times_mean_free_path_along_worst_axis_1e-16_ohm_m2": 20.1}, "structure": {"cell": {"a": 9.293, "c": 3.718}, "sites": [["V", "8h", 0.1343, 0.2293, 0], ["Ni", "2a", 0, 0, 0], ["Ni", "8h", 0.3197, 0.4533, 0], ["Rh", "8h", 0.0978, 0.6291, 0]], "relaxed_in": "r²SCAN", "starting_structure": "a calculated one from the Alexandria database"}, "ground_state": {"method": "r²SCAN", "program": "dft", "energy_above_hull_meV_per_atom": 72, "magnetic_order": "none"}, "notes_on_the_results": {"notes": ["The plasma frequency is 2.08 eV in the ab plane and 2.59 along c, with a root mean square of 2.26. On their own k-mesh, these sums have 1.02 states per eV and atom at the Fermi level.", "The resistivity times λ is 20.1 × 10⁻¹⁶ Ω m² in the ab plane and 12.2 along c, with a harmonic mean of 16.6."]}, "run_times": {"this_property": ["r²SCAN single point with band energies, 8 runs (13 atoms, 324 k-points): from 10 s (bands at 96 k-points) to 32 s (bands at 320 k-points) on 16 vCPUs, summing to 2.9 min.", "BoltzTraP2, band interpolation and Boltzmann transport, 4 runs (13 atoms, 11 bands): from 3 s (96 irreducible k-points) to 10 s (1,311 irreducible k-points) on 4 vCPUs (Intel Xeon), summing to 20 s.", "Together these used 48 vCPU-minutes."]}}